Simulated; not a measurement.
{"property": "adsorption energy", "adsorbate": "H2", "adsorbate_name": "hydrogen", "adsorbate_formula": "H2", "surface": "bare Cu₂O(111)", "series": ["Adsorption of light diatomic gases on bare Cu₂O(111), changing the molecule", "Adsorption of H2 on bare oxides, changing the oxide"], "definition": "The energy of the slab with one adsorbate, less those of the relaxed clean slab and the free adsorbate, so that a negative one means binding. It has no zero-point, thermal or spin–orbit term.", "method": "Plane-wave PAW DFT, with a dipole correction and Gaussian smearing of 0.01 eV, extrapolated to none. r²SCAN+rVV10 relaxed the slabs at a cutoff of 570 eV with the Γ point. rev-vdW-DF2, RPBE-D3, HSE06-D3 and ωB97M-V are self-consistent single points on those structures, at 510 eV (570 for ωB97M-V). D3 is the dftd3 library's, with zero damping for RPBE and Becke–Johnson damping for HSE06. The free adsorbate is in a box, at Γ. The DFT code's cutoffs are the middle of a smooth edge, and its single points have its search for lower electronic states. The slab's runs have no spin, and that with the adsorbate was tested for a magnetic state.", "slab": "The slab was cut from the bulk crystal, with 4 trilayers, of which the lowest 2 are held. Its back is bare and relaxed. Its cell has 32 O and 64 Cu, and one adsorbate on one side, which is 0.81 per nm².", "search": "The learned potential PET-MAD with D3 proposed poses from 80 starts and 24 further moves. DFT took a few steps in 10 trials, and went on to relax 3. The search was for the whole molecule, and didn't look for its reactions, whose products may lie much lower. Starts were put in contact, so a barrier may lie between the gas and a structure here.", "known_errors": "Against 25 measured energies of small molecules on bare MgO, TiO₂ and ZnO, r²SCAN+rVV10 passed our check. It missed them by 0.12 eV on average (20% of their mean), always binding too strongly, and changes between like cases by 0.08 eV (23%). The other methods' errors in the energies were 9% in rev-vdW-DF2, 17% in RPBE-D3, 24% in HSE06-D3 and 19% in ωB97M-V. In 76 adsorptions of molecules on silicon and, less often, its oxide and nitride, mostly weak ones, the mean differences from our values corrected to CCSD(T) were 8% (0.05 eV) for r²SCAN+rVV10, 10% for rev-vdW-DF2, 12% for ωB97M-V, 15% for RPBE-D3 and 17% for HSE06-D3. In 70 random cases, two searches that were at least as thorough as this one differed by over 0.05 eV in five (by up to 1.2 eV, or about 50%), and in a sixth only one of them found a minimum with the molecule whole. So a lower structure is missed in a few per cent or more. In 25 cases, 1.3 to 2 times the area moved the energy by 0.02 eV on average (1%), and 0.19 at most. In 27 cases on nine crystalline faces, a slab half as thick again moved it by 0.01 eV on average (1%) and 0.08 at most, but on rutile TiO₂(110) the thickness moved it by up to 0.3 eV (12%).", "notes": ["This is the stoichiometric face, whose singly bonded Cu have sunk sideways, 1.6 Å from their sites, and move easily. A face without them may be more stable, and wasn't tried.", "The energies here count from a higher, metastable form."], "doubts": ["Some of these results are doubtful; see the notes after them."], "adsorption_energy_eV": {"r²SCAN+rVV10": -0.43, "rev-vdW-DF2": -0.34, "RPBE-D3": -0.3, "HSE06-D3": -0.44, "ωB97M-V": -0.47}, "agreement": "The 5 functionals agree on the sign. They span 0.17 eV, or 40% of r²SCAN+rVV10's value.", "in_r²SCAN+rVV10": {"geometry": {"about": "A bond here is a distance within 0.4 Å of the sum of two covalent radii, or 0.3 Å with H.", "binding": "2 of its H are each bonded to 1 Cu of the surface.", "bonds_to_the_surface": {"adsorbate H to surface Cu (which had bonds to 1 O)": {"ang": [1.63, 1.64], "bond_index_ICOBI": [0.19, 0.17]}}, "height_of_its_lowest_H_over_the_outermost_O_ang": 0.98, "its_most_changed_bonds_free_and_adsorbed_ang": {"H–H": [[0.741, 0.819]]}, "largest_move_in_the_slab_but_for_H_ang": {"Cu": 1.08}, "shortest_distance_to_its_periodic_images_ang": 11.24}, "parts_of_the_energy_eV": {"straining_the_slab": 0.22, "straining_the_adsorbate": 0.09, "joining_the_two_in_those_shapes": -0.74}, "rVV10's_term_within_the_whole_eV": -0.05, "bader_charges_e": {"net_on_the_adsorbate's_atoms": 0.02, "at_its_closest_bonds_before_and_after": {"adsorbate H": [0.0, 0.01], "surface Cu (which had bonds to 1 O)": [0.32, 0.49]}}, "dipole_of_the_free_adsorbate_debye": 0.0, "shift_of_the_vacuum_level_on_adsorption_eV": -0.31, "vibrations": {"about": "Harmonic and unscaled. The slab is fixed. Modes against the surface are rough, and those under 100 cm⁻¹ aren't listed.", "free_per_cm": [4434], "adsorbed_per_cm": [3291, 1446, 933, 316, 271, 231], "change_of_zero_point_energy_on_adsorption_eV": 0.13}, "other_relaxed_structures": [{"binding": "No atom of it is within bonding distance of the surface, and it has no ordinary hydrogen bond.", "energy_from_the_same_zero_eV": -0.09}], "structure": {"about": "In Å, from the slab's nearest atom, with z along the outward normal.", "cell_ang": [[11.965, 0.0, 0.0], [-5.982, 10.362, 0.0], [0.0, 0.0, 26.0]], "adsorbate": ["H -0.54 0.10 1.54", "H 0.14 -0.36 1.58"], "nearest_atoms_of_the_slab": ["Cu 0.00 0.00 0.00", "Cu 1.34 -2.21 -0.15", "Cu -1.98 2.41 0.07", "Cu 2.73 0.12 -0.12", "O -0.51 3.15 0.79", "O 2.88 -1.56 0.52", "Cu 1.05 2.58 0.09", "Cu -1.97 -2.37 -0.16", "O -0.39 0.48 -1.77", "O -0.28 -3.03 -0.46", "Cu -3.66 -0.21 -0.11", "O -3.54 -1.88 0.57"]}}, "orbital_levels_from_the_vacuum_eV": {"about": "A thin slab's edges differ from a thick crystal's, and may be those of either face. An empty level within 1.2 eV of the vacuum is left out.", "r²SCAN+rVV10": {"clean_slab_over_the_whole_zone": {"highest_filled": -5.16, "lowest_empty": -4.29}, "free_adsorbate": {"highest_filled": -10.78}, "with_the_adsorbate_on_the_mesh": {"highest_filled": -4.88, "lowest_empty": -3.97, "shares_of_those_on_the_adsorbate": [0.0, 0.0]}}, "HSE06": {"clean_slab_over_the_whole_zone": {"highest_filled": -5.8, "lowest_empty": -3.76}, "free_adsorbate": {"highest_filled": -11.59}, "with_the_adsorbate_on_the_mesh": {"highest_filled": -5.47, "lowest_empty": -3.42, "shares_of_those_on_the_adsorbate": [0.0, 0.0]}}}, "notes_on_the_results": {"doubts": ["An atom of the slab more than 5 Å from the adsorbate moved by 0.7 Å, so the value may depend on the size of the cell."]}, "runs_below": "They are those on the slab with its adsorbate, and any that ran out of memory. The references' had like inputs, and are left out with their warnings. The first steps were stopped after six on purpose, which the DFT code can call a failure.", "run_times": ["search for poses with the learned potential PET-MAD-S 1.6.0 and D3 (98 atoms): 661 s on 16 vCPUs (AMD EPYC).", "r²SCAN+rVV10 first steps from several poses in the DFT code, 3 runs (98 atoms): 347 to 528 s each on 8 vCPUs (AMD EPYC, Intel Xeon).", "r²SCAN+rVV10 relaxation, 3 runs (98 atoms): 84 to 189 s each on 8 vCPUs (Intel Xeon).", "r²SCAN+rVV10 forces at displaced structures, for vibrations, in the DFT code (98 atoms): 776 s on 8 vCPUs (Intel Xeon).", "r²SCAN+rVV10 single point, 2 runs (98 atoms): 277 to 692 s each on 8 vCPUs (Intel Xeon).", "rev-vdW-DF2 and RPBE single points (98 atoms): 55 s on 8 vCPUs (Intel Xeon).", "HSE06 single point (98 atoms): 1,213 s on 8 vCPUs (Intel Xeon).", "ωB97M-V single point (98 atoms): 3,647 s on 8 vCPUs (Intel Xeon)."]}